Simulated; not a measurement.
{"formula": "Ca2RhIr3Sn4", "space_group": "P-4m2", "property": "band gap", "method": {"name": "HSE06, without phonons or spin–orbit coupling", "program": "dft", "known_error": "In our tests HSE06 closed several narrow gaps, of up to 0.3 eV, and an optical one of 0.75 eV. A zero can also be false where the real crystal has a lower symmetry."}, "values": {"band_gap_eV": 0.0, "band_gap_with_spin_orbit_eV": null}, "structure": {"cell": {"a": 4.432, "c": 10.917}, "sites": [["Ca", "2g", 0, 0.5, 0.241], ["Rh", "1a", 0, 0, 0], ["Ir", "1b", 0.5, 0.5, 0], ["Ir", "2g", 0, 0.5, 0.6338], ["Sn", "1c", 0.5, 0.5, 0.5], ["Sn", "1d", 0, 0, 0.5], ["Sn", "2g", 0, 0.5, 0.8721]], "relaxed_in": "r²SCAN", "starting_structure": "a calculated one from the Alexandria database"}, "ground_state": {"method": "r²SCAN", "program": "dft", "energy_above_hull_meV_per_atom": 21, "band_gap_eV": 0.0, "band_gap_with_spin_orbit_eV": 0.0, "magnetic_order": "none"}, "notes_on_the_results": {"notes": ["HSE06 with spin–orbit coupling wasn't run, since so plain a metal would have no gap with it either."]}, "run_times": {"this_property": ["HSE06 single point with band energies (10 atoms, 72 k-points, bands at 8 k-points): 33 s on 16 vCPUs (AMD EPYC)."]}}